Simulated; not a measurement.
{"material": "amorphous SiO₂/largely crystalline HfO₂ with an oxide layer of 75% Zr and 25% Pb", "family": "dipole layers between amorphous silica and largely crystalline hafnia", "design": {"dopant": "Zr", "codopant": "Pb", "share": 25}, "added_cations_1e14_per_cm2": {"Pb": 1.81, "Zr": 5.44}, "method": "Learned potentials made this structure. NEP89 quenched the two films, and PET-MAD relaxed them, and then, with every mass set to 25 u, melted the middle of the stack at 5000 K, held it at 3200 K for 4.5 ps, cooled it to 1400 K in 9 ps and then to 100 K, and relaxed it. r²SCAN at 500 eV (PAW, Γ point, dipole correction) then relaxed it for up to 12 steps, towards 0.12 eV/Å. Atoms tagged 0 stayed where the potentials put them, and those tagged 2 moved as one body. The undoped stacks' and crystalline oxides' values were calculated beforehand in the DFT code, with the same PAW files. A threshold shift is the vacuum step of a blank, which is the same stack with a layer of HfO₂, less this stack's.", "check_against_measurements": "This method missed its check: for six elements, differences between mean shifts were 0.32 V off, where 0.25 was allowed and predicting no change gives 0.44. That supports a large change's direction, and not its size. The other quantities are unchecked. No measured shift was compared for Pb. No measured shift was compared for Zr.", "limits": "There is no silicon channel, gate metal or fixed charge, and the layer was put at the interface by hand. The potentials have no explicit long-range electrostatics. PET-MAD's energies favour large dipoles more than r²SCAN's do, so it probably exaggerates differences between layers. The slab's free faces can set its gap. The melt's height is fixed by an assumed volume for each oxide, which the added thickness mostly repeats.", "note": "This is one small glass. Its step scatters from glass to glass by 0.6 to 1.2 V, depending on the layer, so only the mean of many is a prediction. A state's shares are as the DFT code divides it among the atoms, and another division would give other shares.", "zero_of_the_shifts": "The blank only adds HfO₂ to HfO₂, which should shift nothing, yet its vacuum step lies 0.26 ± 0.05 V from that of the stack with no layer, for an unknown cause. So the zero of these shifts is unsure by about that much, and those from the blank were mostly more negative than the measured ones. This layer's mean shift is negative from the blank and positive from the stack with no layer, so the calculation doesn't show which way it moves a threshold.", "threshold_shift_of_all_cells_V": {"mean": -0.246, "standard_error": 0.059, "cells": 128, "mean_from_the_stack_with_no_layer": 0.019}, "r2SCAN": {"vacuum_step_hafnia_less_silica_eV": -1.506, "slab_gap_eV": 4.051, "highest_filled_state_shares": {"Si": 0.0, "O": 0.83, "Hf": 0.03, "Zr": 0.02, "Pb": 0.12}, "lowest_empty_state_shares": {"Si": 0.0, "O": 0.4, "Hf": 0.59, "Zr": 0.0, "Pb": 0.01}, "threshold_shift_V": 0.088, "largest_force_left_eV_per_angstrom": 0.103, "dopants": {"Pb": {"effective_coordination_number": 3.63, "oxygen_bond_angstrom": 2.393, "share_of_its_oxygens_on_Si": 0.25, "share_of_its_oxygens_on_Hf": 0.62}, "Zr": {"effective_coordination_number": 5.34, "oxygen_bond_angstrom": 2.074, "share_of_its_oxygens_on_Si": 0.48, "share_of_its_oxygens_on_Hf": 0.41}}, "Si_O_Si_bridges": 42, "oxygens_on_one_Si": 12, "O_O_bonds": 0}, "structure_from_the_learned_potentials": {"cell_angstrom": [10.5, 10.5, 29.0], "elements": "Si O O Si Si Si Si O O Si Si O Si O O O O O O Si O O Si O O O O Si O Si O Si O O O O O O Si O O O Si O Si O Si Si O Si O Si Si O O Si O O O O O O O Si O Si O O O O O O O O O Hf Hf Hf O O O Hf O Hf O Hf O Hf Hf Hf O O O Hf O O Hf Hf O O Hf Hf O O O Hf O O Hf O O Hf O O O O O Hf Hf O O Hf O O Hf O O Hf Hf O O O O O O O O O O O Hf O O O O Zr O Pb O O O Zr O O O O Pb Zr Zr Zr O O Zr O O O", "tags": "0001100000110101011101100110010111110111010011111000110111100100101010101212122222122221221121121121212111221112112121221122122221112112112111221111111111111111111111", "positions_angstrom": [[0.76, 0.581, 5.758], [4.452, 4.374, 7.924], [8.65, 3.185, 6.647], [5.164, 4.112, 11.472], [9.586, 4.483, 10.443], [4.683, 7.5, 6.458], [5.706, 1.906, 5.851], [0.191, 9.733, 6.465], [2.17, 0.05, 5.106], [8.631, 1.666, 6.058], [7.149, 6.369, 10.669], [4.57, 8.165, 10.391], [9.533, 9.768, 7.608], [8.153, 1.925, 15.994], [4.379, 6.017, 5.845], [0.61, 4.912, 10.767], [1.183, 1.844, 6.684], [1.074, 9.815, 11.413], [8.932, 3.248, 11.24], [7.633, 10.125, 12.772], [5.341, 3.475, 5.586], [5.498, 10.324, 9.504], [7.764, 2.699, 12.27], [3.704, 10.429, 7.361], [3.813, 7.754, 7.814], [3.712, 10.306, 11.606], [8.694, 5.77, 10.991], [9.352, 4.511, 7.251], [2.787, 3.875, 5.948], [3.74, 4.614, 14.301], [4.206, 8.718, 5.467], [8.63, 3.263, 15.19], [10.222, 9.93, 9.07], [7.836, 3.397, 13.726], [10.286, 0.302, 15.18], [6.226, 9.759, 11.989], [7.197, 1.58, 5.308], [7.096, 7.281, 11.966], [3.592, 3.385, 8.994], [5.998, 5.267, 10.714], [8.646, 0.603, 7.301], [3.889, 3.884, 10.504], [1.56, 3.396, 6.895], [2.054, 3.38, 8.44], [3.329, 7.823, 9.375], [4.593, 4.504, 12.924], [1.126, 6.45, 10.927], [2.314, 10.104, 12.443], [2.221, 9.003, 9.276], [7.62, 7.162, 7.606], [9.89, 1.242, 5.065], [4.726, 0.668, 8.391], [5.02, 9.651, 10.925], [1.99, 0.963, 13.22], [8.622, 8.436, 7.603], [0.768, 9.125, 9.992], [7.186, 6.922, 9.151], [3.881, 1.802, 9.172], [6.26, 2.915, 11.65], [9.582, 4.357, 8.847], [0.354, 4.46, 6.616], [0.194, 7.592, 10.159], [4.675, 0.869, 5.131], [4.265, 4.461, 6.3], [8.877, 9.151, 12.399], [3.661, 10.243, 5.736], [2.577, 6.578, 10.16], [8.454, 5.859, 7.022], [0.794, 6.808, 12.474], [5.608, 1.663, 7.468], [8.041, 1.124, 12.362], [6.298, 7.531, 6.719], [10.146, 5.126, 20.244], [6.574, 1.618, 23.933], [4.897, 6.778, 18.352], [5.136, 1.616, 22.407], [6.23, 1.67, 18.402], [10.391, 5.112, 22.403], [6.248, 10.365, 22.12], [9.018, 5.111, 23.871], [3.722, 6.872, 21.927], [10.386, 1.616, 22.404], [10.305, 3.356, 18.359], [5.133, 8.618, 22.412], [3.72, 10.37, 21.924], [7.721, 10.365, 23.505], [8.98, 3.356, 21.919], [3.552, 6.784, 19.839], [7.724, 6.864, 23.505], [7.724, 3.361, 23.503], [10.048, 0.146, 18.085], [2.996, 6.027, 14.292], [3.762, 8.622, 23.885], [0.919, 5.232, 18.486], [7.62, 5.154, 20.104], [8.974, 6.866, 21.92], [3.572, 10.46, 19.824], [8.764, 10.369, 19.713], [1.322, 8.617, 23.932], [7.419, 6.713, 18.012], [2.471, 6.866, 23.509], [8.833, 3.347, 19.788], [6.257, 3.365, 22.112], [10.178, 1.578, 20.256], [7.372, 10.455, 17.966], [3.518, 3.472, 19.822], [1.007, 3.364, 22.112], [6.579, 5.112, 23.932], [0.952, 1.618, 18.495], [5.931, 8.592, 16.322], [10.179, 7.414, 14.577], [2.473, 3.364, 23.506], [4.874, 3.531, 18.289], [1.788, 8.541, 16.329], [1.0, 6.866, 22.119], [1.924, 7.195, 18.787], [0.998, 10.367, 22.118], [8.711, 6.928, 19.822], [2.469, 10.367, 23.509], [9.014, 8.616, 23.875], [9.965, 6.744, 18.292], [6.108, 8.495, 18.28], [3.764, 1.617, 23.881], [3.729, 3.363, 21.923], [6.265, 5.123, 18.644], [6.249, 6.867, 22.121], [1.327, 5.114, 23.932], [10.385, 8.617, 22.405], [5.14, 5.114, 22.408], [0.692, 5.811, 16.449], [7.35, 3.393, 18.314], [10.076, 8.657, 20.144], [8.97, 10.367, 21.918], [4.926, 5.112, 20.29], [4.543, 8.607, 20.26], [6.574, 8.615, 23.935], [2.423, 1.761, 19.881], [2.364, 5.09, 20.069], [1.321, 1.62, 23.933], [7.664, 1.569, 19.964], [0.623, 8.649, 17.954], [4.947, 1.603, 20.12], [3.768, 5.115, 23.877], [9.014, 1.611, 23.878], [5.072, 1.609, 16.618], [3.683, 3.034, 16.566], [7.917, 6.776, 14.444], [5.885, 7.447, 14.289], [7.506, 8.634, 19.829], [4.698, 4.55, 15.624], [9.306, 8.59, 16.791], [8.568, 10.398, 16.03], [2.493, 8.89, 13.507], [8.46, 4.631, 16.034], [2.348, 3.667, 18.034], [2.779, 3.316, 14.656], [4.12, 10.038, 16.007], [9.247, 6.494, 16.215], [1.073, 1.741, 14.789], [9.097, 7.26, 12.825], [7.392, 9.953, 14.37], [1.918, 10.045, 18.819], [1.65, 7.437, 14.637], [10.196, 3.117, 14.744], [4.773, 10.149, 18.256], [2.02, 1.55, 16.622]]}, "structure_after_r2SCAN": {"cell_angstrom": [10.5, 10.5, 29.0], "elements": "Si O O Si Si Si Si O O Si Si O Si O O O O O O Si O O Si O O O O Si O Si O Si O O O O O O Si O O O Si O Si O Si Si O Si O Si Si O O Si O O O O O O O Si O Si O O O O O O O O O Hf Hf Hf O O O Hf O Hf O Hf O Hf Hf Hf O O O Hf O O Hf Hf O O Hf Hf O O O Hf O O Hf O O Hf O O O O O Hf Hf O O Hf O O Hf O O Hf Hf O O O O O O O O O O O Hf O O O O Zr O Pb O O O Zr O O O O Pb Zr Zr Zr O O Zr O O O", "tags": "0001100000110101011101100110010111110111010011111000110111100100101010101212122222122221221121121121212111221112112121221122122221112112112111221111111111111111111111", "positions_angstrom": [[0.76, 0.581, 5.758], [4.452, 4.374, 7.924], [8.65, 3.185, 6.647], [5.199, 4.153, 11.357], [9.605, 4.525, 10.427], [4.683, 7.5, 6.458], [5.706, 1.906, 5.851], [0.191, 9.733, 6.465], [2.17, 0.05, 5.106], [8.631, 1.666, 6.058], [7.167, 6.383, 10.608], [4.578, 8.168, 10.388], [9.533, 9.768, 7.608], [8.243, 2.153, 15.852], [4.379, 6.017, 5.845], [0.626, 4.938, 10.76], [1.183, 1.844, 6.684], [1.071, 9.917, 11.359], [8.922, 3.307, 11.2], [7.659, 10.207, 12.642], [5.341, 3.475, 5.586], [5.542, 10.303, 9.45], [7.727, 2.77, 12.187], [3.704, 10.429, 7.361], [3.813, 7.754, 7.814], [3.727, 10.381, 11.458], [8.724, 5.833, 10.933], [9.352, 4.511, 7.251], [2.787, 3.875, 5.948], [3.8, 4.881, 14.084], [4.206, 8.718, 5.467], [8.665, 3.487, 15.006], [10.229, 9.95, 9.054], [7.753, 3.53, 13.611], [10.386, 0.564, 14.858], [6.206, 9.809, 11.971], [7.197, 1.58, 5.308], [7.076, 7.326, 11.867], [3.59, 3.383, 8.982], [6.082, 5.228, 10.554], [8.646, 0.603, 7.301], [3.87, 3.924, 10.476], [1.56, 3.396, 6.895], [2.054, 3.38, 8.44], [3.339, 7.831, 9.369], [4.736, 4.722, 12.779], [1.146, 6.474, 10.914], [2.348, 10.245, 12.325], [2.234, 9.011, 9.269], [7.62, 7.162, 7.606], [9.89, 1.242, 5.065], [4.726, 0.668, 8.391], [5.038, 9.667, 10.87], [2.096, 1.182, 12.989], [8.622, 8.436, 7.603], [0.781, 9.164, 9.975], [7.177, 6.982, 9.128], [3.892, 1.804, 9.182], [6.224, 2.91, 11.555], [9.582, 4.357, 8.847], [0.354, 4.46, 6.616], [0.212, 7.63, 10.169], [4.675, 0.869, 5.131], [4.265, 4.461, 6.3], [8.852, 9.243, 12.128], [3.661, 10.243, 5.736], [2.586, 6.584, 10.138], [8.454, 5.859, 7.022], [0.812, 6.833, 12.456], [5.608, 1.663, 7.468], [8.043, 1.209, 12.257], [6.298, 7.531, 6.719], [10.23, 5.358, 19.926], [6.653, 1.876, 23.59], [4.96, 7.006, 18.021], [5.215, 1.875, 22.064], [6.304, 1.905, 18.028], [10.471, 5.371, 22.06], [6.327, 10.624, 21.777], [9.098, 5.369, 23.528], [3.802, 7.131, 21.585], [10.465, 1.875, 22.061], [10.364, 3.618, 18.026], [5.213, 8.876, 22.07], [3.8, 10.628, 21.582], [7.8, 10.624, 23.162], [9.06, 3.615, 21.577], [3.638, 7.029, 19.506], [7.803, 7.123, 23.162], [7.804, 3.62, 23.16], [10.105, 0.446, 17.758], [3.093, 6.302, 14.028], [3.842, 8.88, 23.542], [1.003, 5.472, 18.204], [7.69, 5.427, 19.748], [9.053, 7.125, 21.577], [3.647, 10.739, 19.497], [8.818, 10.612, 19.375], [1.401, 8.876, 23.589], [7.487, 6.987, 17.65], [2.55, 7.125, 23.166], [8.895, 3.598, 19.447], [6.336, 3.623, 21.769], [10.252, 1.847, 19.926], [7.413, 10.649, 17.65], [3.604, 3.721, 19.499], [1.087, 3.623, 21.769], [6.659, 5.371, 23.59], [1.025, 1.891, 18.19], [5.787, 8.784, 16.027], [10.138, 7.823, 14.389], [2.552, 3.623, 23.163], [4.94, 3.766, 17.963], [1.895, 8.811, 16.108], [1.08, 7.125, 21.776], [1.991, 7.437, 18.496], [1.078, 10.626, 21.776], [8.758, 7.19, 19.487], [2.548, 10.626, 23.166], [9.094, 8.875, 23.532], [10.041, 6.938, 18.002], [6.119, 8.78, 17.957], [3.843, 1.876, 23.538], [3.809, 3.622, 21.581], [6.337, 5.373, 18.282], [6.328, 7.126, 21.778], [1.407, 5.372, 23.589], [10.464, 8.876, 22.062], [5.22, 5.372, 22.065], [0.78, 6.152, 16.095], [7.406, 3.642, 18.007], [10.16, 8.915, 19.802], [9.05, 10.626, 21.575], [5.01, 5.361, 19.949], [4.631, 8.862, 19.896], [6.654, 8.874, 23.592], [2.499, 2.024, 19.569], [2.442, 5.343, 19.751], [1.401, 1.878, 23.591], [7.739, 1.806, 19.606], [0.706, 8.899, 17.716], [5.025, 1.868, 19.792], [3.847, 5.374, 23.534], [9.094, 1.87, 23.535], [5.154, 1.871, 16.264], [3.751, 3.25, 16.274], [7.928, 6.927, 14.278], [5.829, 7.519, 14.067], [7.567, 8.879, 19.513], [4.729, 4.837, 15.426], [9.383, 8.847, 16.638], [8.729, 10.64, 15.802], [2.521, 9.07, 13.416], [8.53, 4.863, 15.842], [2.401, 3.898, 17.739], [2.825, 3.594, 14.386], [4.033, 10.245, 15.637], [9.234, 6.768, 15.975], [1.129, 2.032, 14.485], [9.112, 7.396, 12.678], [7.534, 10.054, 14.244], [1.969, 10.326, 18.534], [1.619, 7.562, 14.518], [10.2, 3.377, 14.452], [4.825, 10.457, 17.929], [2.067, 1.807, 16.311]]}, "run_times": ["melt and quench of 2 cells with the learned potential PET-MAD, 64 runs (166 atoms): 2,293 to 5,320 s each on 4 vCPUs (AMD EPYC, Intel Xeon).", "r²SCAN relaxation, 128 runs (166 atoms): 128 to 1,080 s each on 16 vCPUs (AMD EPYC, Intel Xeon).", "HSE06 single point, 4 runs (166 atoms): 468 to 737 s each on 16 vCPUs (AMD EPYC, Intel Xeon)."]}